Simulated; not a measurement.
{"formula": "ZrPdSn", "space_group": "F-43m", "property": "spin–orbit splittings at the band edges", "method": {"name": "r²SCAN with spin–orbit coupling", "program": "dft", "known_error": "In our tests on 11 semiconductors with no atom heavier than tellurium, r²SCAN's split-off energies were typically 5% under the measured ones (in Carrier and Wei, arXiv:cond-mat/0403409), while its gaps are usually too narrow, and its spin splittings have had only one test against measurement (Sakano et al., arXiv:1205.3005)."}, "notes": ["The bands, and so the gap, were made self-consistent with spin–orbit coupling, with no atom moved.", "Coordinates of k are in the reciprocal axes of the conventional cell.", "The remaining notes are on the crystal's structure and ground state.", "In an intermetallic compound, boride, carbide or silicide of a transition metal, the gap in r²SCAN can be too wide as well as too narrow."], "caution": "The crystal's structure or ground state is in some doubt; see the notes after the results.", "values": {"r²SCAN_gap_without_the_coupling_eV": 0.56, "r²SCAN_gap_with_the_coupling_eV": 0.53, "valence_top_at": "Γ", "conduction_bottom_at": "near k = (0.99, 0.01, 0.01)", "valence_split_off_energy_eV": 0.12, "valence_spin_splitting_meV": 0, "conduction_spin_splitting_meV": 4, "conduction_spin_splitting_coefficient_α_eV_Å": 0.2}, "structure": {"cell": {"a": 6.357}, "sites": [["Zr", "4a", 0, 0, 0], ["Pd", "4c", 0.25, 0.25, 0.25], ["Sn", "4b", 0.5, 0.5, 0.5]], "relaxed_in": "r²SCAN", "starting_structure": "a calculated one from the Materials Project"}, "ground_state": {"method": "r²SCAN", "program": "dft", "energy_above_hull_meV_per_atom": 0, "magnetic_order": "none"}, "notes_on_the_results": {"notes": ["Without the coupling, the valence edge at Γ is a threefold level. With it, the edge there is fourfold, counting spins, and a twofold level lies 120 meV lower, which is the split-off energy.", "Without the coupling, the conduction edge isn't a threefold level that lies clear of the other bands, so it gets no split-off energy.", "Spins at the valence edge: the band's two branches lie within 1 meV of each other. At Γ the level is fourfold, or nearly, so no one linear coefficient describes it.", "Spins at the conduction edge: the band's two branches lie 4.0 meV apart. The edge lies 0.012 Å⁻¹ from X, where time reversal makes them meet, and 1.0 meV lower than the band there. Near X they part by 2αk, with a linear coefficient α of 0.20 eV Å across [1 0 0] and next to nothing along it. The spins turn the opposite way to k as k goes round the point, in Dresselhaus's pattern. Their component along any one axis makes up at most 50% of their squared length, with each direction of k weighted by its splitting squared. The points that are equivalent to it, or nearly, have other axes, and over them all the share is 33%. Rashba's pattern makes up 0% of the spins' squared length, with the same weights.", "The remaining notes are on the crystal's structure and ground state.", "Learned potentials relaxed some other structures of this formula and put them higher, and DFT didn't calculate them, so one may still be lower."]}, "run_times": {"this_property": ["r²SCAN+SOC single point with band energies (3 atoms, 6×6×6 k-mesh, with a search for the band edges over many further k-points): 11 s on 4 vCPUs (AMD EPYC)."]}}